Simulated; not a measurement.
{"formula": "PbFe12O19", "space_group": "P6_3/mmc", "property": "relaxed structure and ground state", "method": {"name": "BLYP", "program": "dft", "in_general": "The crystal is relaxed with density functional theory in a plane-wave PAW code, using BLYP, a GGA functional, with spin. DFT starts from a learned potential's guess (PET-MAD or PET-OMat) where that lies near the starting structure, and from the starting structure too where the guess goes far. A few collinear magnetic orders are tried wherever a moment survives, and the relaxation keeps the starting symmetry unless such an order lowers it. All this is at 0 K, for perfectly ordered crystals, without zero-point energy, spin–orbit coupling, a Hubbard U or long-range dispersion forces.", "caveats": ["The ground state's runs didn't search the filling of the open d or f shell, so a state of lower energy, perhaps with a gap, may have been missed."]}, "structure": {"cell": {"a": 5.929, "c": 23.432}, "sites": [["Pb", "2c", "1/3", "2/3", 0.25], ["Fe", "2a", 0, 0, 0], ["Fe", "2b", 0, 0, 0.25], ["Fe", "4f", "1/3", "2/3", 0.5258], ["Fe", "4f", "1/3", "2/3", 0.6903], ["Fe", "12k", 0.1692, 0.3384, 0.1089], ["O", "4e", 0, 0, 0.1518], ["O", "4f", "1/3", "2/3", 0.0556], ["O", "6h", 0.8173, 0.6346, 0.25], ["O", "12k", 0.1591, 0.3182, 0.552], ["O", "12k", 0.4999, 0.9998, 0.1515]], "relaxed_in": "BLYP", "starting_structure": "a calculated one from the Materials Project", "before_relaxation": {"space_group": "P6_3/mmc", "cell": {"a": 5.966, "c": 23.222}, "sites": [["Pb", "2c", "1/3", "2/3", 0.25], ["Fe", "2a", 0, 0, 0], ["Fe", "2b", 0, 0, 0.25], ["Fe", "4f", "1/3", "2/3", 0.5269], ["Fe", "4f", "1/3", "2/3", 0.6909], ["Fe", "12k", 0.1678, 0.3356, 0.1085], ["O", "4e", 0, 0, 0.1522], ["O", "4f", "1/3", "2/3", 0.0562], ["O", "6h", 0.8174, 0.6348, 0.25], ["O", "12k", 0.1518, 0.3036, 0.5505], ["O", "12k", 0.4976, 0.9952, 0.1498]]}}, "values": {"volume_Å3_per_atom": 11.15, "density_g_per_cm3": 5.5, "formation_energy_eV_per_atom": -1.361, "band_gap_eV": 0.0, "magnetic_order": "ferrimagnetic", "net_spin_moment_μB_per_formula_unit": 19.97, "largest_atomic_spin_moment_μB": 3.56}, "notes_on_the_results": {"notes": ["Relaxed PbFe₁₂O₁₉: space group P6_3/mmc, 64 atoms in the primitive cell, 11.15 Å³ per atom, 5.50 g/cm³", "Neighbours: Pb has 12 O (6 at 2.87 and 6 at 2.97 Å) [PbO₁₂ anticuboctahedron]. Fe1 and Fe4 have 6 O at 1.94 to 2.09 Å [FeO₆ octahedron, angles 80 to 100°]. Fe2 has 5 O (3 at 1.88 and 2 at 2.30 Å) [distorted FeO₅ trigonal bipyramid]. Fe3 has 4 O (3 at 1.89 and 1 at 1.91 Å) [FeO₄ tetrahedron]. Fe5 has 6 O at 1.97 to 2.15 Å [FeO₆ octahedron, angles 82 to 98°]. O1 has 4 Fe (3 at 2.01 and 1 at 2.30 Å). O2 and O4 have 4 Fe at 1.89 to 2.15 Å. O3 has 3 Fe (1 at 1.88 and 2 at 2.09 Å) and 2 Pb at 2.97 Å. O5 has 3 Fe (1 at 1.94 and 2 at 1.97 Å) and 1 Pb at 2.87 Å. The shortest Fe–Fe distance is 2.80 Å and Pb–Fe 3.42 Å.", "Formation energy: −1.361 eV per atom, from fcc Pb (space group Fm-3m), ferromagnetic bcc Fe (space group Im-3m) and O₂ molecules.", "Magnetism: ferrimagnetic, with a net moment of 19.97 μB per formula unit (μ₀M = 0.652 T). Spins are parallel out to 3.09 Å, and opposed in all of the Fe1–Fe3 pairs at 3.48 Å and in all of the Fe4–Fe5 pairs at 3.52 Å. The moments within atomic spheres, whose radii are about 0.4 of each atom's shortest bond and so grow with it, are Fe1 3.56, Fe2 3.28, Fe3 −3.17, Fe4 −3.06, Fe5 3.51, O1 0.42, O2 0.13, O3 0.09, O4 0.10, O5 0.18 μB.", "This is the lowest state found from 110 collinear starts. On one structure close to the final one, rougher runs with fewer k-points give the states these energies in meV per Fe, by the share of pairs that are opposed: this order (none of Fe4–Fe4 at 2.80 Å, none of Fe5–Fe5 at 2.92 Å, none of Fe1–Fe5 at 3.09 Å, all of Fe1–Fe3 at 3.48 Å, all of Fe4–Fe5 at 3.52 Å and all of Fe2–Fe4 at 3.70 Å), −205; all of Fe4–Fe4 at 2.80 Å, none of Fe5–Fe5 at 2.92 Å, none of Fe1–Fe5 at 3.09 Å, all of Fe1–Fe3 at 3.48 Å, all of Fe4–Fe5 at 3.52 Å and half of Fe2–Fe4 at 3.70 Å, −185; none of Fe4–Fe4 at 2.80 Å, none of Fe5–Fe5 at 2.92 Å, none of Fe1–Fe5 at 3.09 Å, all of Fe1–Fe3 at 3.48 Å, all of Fe4–Fe5 at 3.52 Å and none of Fe2–Fe4 at 3.70 Å, −161; none of Fe4–Fe4 at 2.80 Å, none of Fe5–Fe5 at 2.92 Å, none of Fe1–Fe5 at 3.09 Å, none of Fe1–Fe3 at 3.48 Å, all of Fe4–Fe5 at 3.52 Å and all of Fe2–Fe4 at 3.70 Å, 0. With each relaxed and with the full k-points, this state lies 69 meV per Fe below parallel spins. The list leaves out further states, from −110 up.", "Parallel spins gain 79 meV per Fe when they are relaxed from the opposed order's symmetrised structure and larger moments. That shifts atoms by up to 0.09 Å, and the gain includes any tilts or other moves that come with it. The comparison of the orders is with that state.", "In the relaxed state with parallel spins, an ion's moment is under half of its size here, so that difference isn't a coupling of the spins, and isn't counted as one.", "Band gap (BLYP): none, or under 0.05 eV, as the valence and conduction bands touch or nearly do. The density of states at the Fermi level, averaged over about 0.1 eV, is 0.12 per eV per atom. Its spin polarisation is 2%, in favour of the majority spin. It is on the verge of being a half-metal, and isn't counted as one: the majority spin has a gap of 0.67 eV, with the Fermi level within 0.05 eV of its lower edge."]}, "run_times": {"this_calculation": ["The learned potential PET-OMat, first guess at the structure, which DFT may not use (64 atoms): 9 s on 4 vCPUs (Intel Xeon).", "BLYP single point, 2 runs (64 atoms): 25 s (50 k-points, light settings) and 52 s (16 k-points, spin-polarised) on 4 vCPUs (AMD EPYC).", "BLYP single point, 98 runs (spin-polarised): from 16 s to 4.2 min (both of those: 64 atoms, 50 k-points, light settings) on 16 vCPUs, summing to 2.0 h.", "BLYP relaxation, 16 runs (64 atoms, spin-polarised): from 49 s (243 k-points, 2 steps) to 7.3 min (98 k-points, 12 steps) on 16 vCPUs, summing to 42 min.", "BLYP single point, with its SCF unconverged, 4 runs (64 atoms, 50 k-points, spin-polarised, light settings): 2.4 to 4.6 min each on 16 vCPUs, summing to 14 min.", "BLYP single point, with its SCF unconverged (64 atoms, 16 k-points, spin-polarised): 4.9 min on 4 vCPUs (AMD EPYC).", "BLYP single point, 6 runs (64 atoms, 50 k-points, spin-polarised, light settings): 3.6 to 18 min each on 32 vCPUs (AMD EPYC), summing to 48 min.", "BLYP single point, 6 runs (64 atoms, spin-polarised): from 92 s (50 k-points, light settings) to 13 min (16 k-points) on 16 vCPUs, summing to 36 min.", "BLYP relaxation (64 atoms, 98 k-points, spin-polarised, 11 steps): 13 min on 16 vCPUs (AMD EPYC).", "BLYP single point with band energies, 3 runs (64 atoms, 243 k-points, spin-polarised): from 1.8 min (bands at 3 k-points) to 2.0 min (bands at 19 k-points) on 16 vCPUs, summing to 5.7 min.", "Together these used 87 vCPU-hours."]}}